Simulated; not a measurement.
{"formula": "VFe2", "space_group": "I4/mmm", "property": "electric field gradients and quadrupole couplings", "method": {"name": "r²SCAN", "program": "dft", "known_error": "In our tests on 74 crystals, none a known magnet or with a U, 83 quadrupole couplings lay typically 10% from the measured ones, but small ones can be far off, and in four salts with nearly degenerate d orbitals Fe's Mössbauer splittings were mostly 1.6 to 3 times too large."}, "notes": ["The gradients are for atoms at rest. Vzz is the tensor's principal value of largest size. A coupling is the size of eQVzz/h, for the isotope's tabulated quadrupole moment Q (Stone, IAEA, INDC(NDS)-0833, 2021).", "The gradients are those of the magnetic state, whose order, uneven filling of the orbitals or slight distortion can give a site a gradient or an asymmetry that the structure's symmetry forbids. Where it makes a site's atoms differ, the largest is given. An NQR line leaves out the hyperfine field of that order, which would split it.", "The remaining notes are on the crystal's structure and ground state.", "r²SCAN can give a metal moments that are too large, or that the real one lacks, and can choose the wrong order."], "caution": "Some of these results are doubtful; see the notes after them.", "values": {"sites": {"V": {"Vzz_1e21_V_per_m2": 0.35, "asymmetry": 0.0, "Vzz_axis": "along c", "isotope": "51V", "quadrupole_coupling_size_MHz": 0.439, "highest_NQR_line_MHz": 0.094}, "Fe": {"Vzz_1e21_V_per_m2": -2.02, "asymmetry": 0.0}}}, "structure": {"cell": {"a": 2.941, "c": 8.515}, "sites": [["V", "2a", 0, 0, 0], ["Fe", "4e", 0, 0, 0.3334]], "relaxed_in": "r²SCAN", "starting_structure": "a calculated one from the Alexandria database"}, "ground_state": {"method": "r²SCAN", "program": "dft", "energy_above_hull_meV_per_atom": 0, "magnetic_order": "ferrimagnetic"}, "notes_on_the_results": {"notes": ["By Löwdin's projections, V's d orbitals hold 3.98 electrons, and dxy + dx²−y² − (dxz + dyz)/2 − dz² is +0.01, with z along the axis of Vzz. These counts move charge from anions to cations, so they compare only between sites with like neighbours, and to about 0.03 electron. A positive imbalance makes Vzz more positive, but uneven p orbitals, which aren't counted, often outweigh it.", "At Fe, a coarser mesh of k-points may change the gradient by up to a quarter, or by 0.04 × 10²¹ V/m² where it is small."]}, "run_times": {"this_property": ["r²SCAN single point with electric field gradients, 2 runs (3 atoms, spin-polarised): 32 s (10,800 k-points) and 71 s (26,244 k-points) on 16 vCPUs (AMD EPYC).", "r²SCAN single point (3 atoms, 6,561 k-points, spin-polarised): 60 s on 4 vCPUs (AMD EPYC).", "Together these used 31 vCPU-minutes."]}}